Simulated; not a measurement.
{"formula": "Rh2IrIn3", "space_group": "Cmmm", "property": "plasma frequency and Fermi velocity", "method": {"name": "r²SCAN", "program": "The DFT code and BoltzTraP2 26.3.1", "known_error": "In our tests on 28 metals, its plasma frequencies missed the measured ones by 13% in the median and were mostly too high, most of all in the magnets Fe and FeSn, at 1.7 and 2.6 times the measured."}, "notes": ["BoltzTraP2 interpolated the bands from 478 irreducible k-points. The sums over the Fermi surface are at 300 K, without spin–orbit coupling. The plasma frequency is Drude's, unscreened. All electrons are taken to have one mean free path λ, which isn't calculated. Correlations that make electrons heavier are left out."], "structure": {"cell": {"a": 4.56, "b": 13.679, "c": 6.367}, "sites": [["Rh", "2a", 0, 0, 0], ["Rh", "2d", 0, 0, 0.5], ["Rh", "4i", 0, 0.3332, 0], ["Ir", "4j", 0, 0.333, 0.5], ["In", "4l", 0, 0.5, 0.2486], ["In", "8n", 0, 0.1659, 0.2476]], "relaxed_in": "r²SCAN", "starting_structure": "a calculated one from the Alexandria database"}, "values": {"plasma_frequency_eV": 4.17, "rms_fermi_velocity_1e5_m_per_s": 4.34, "resistivity_times_mean_free_path_1e-16_ohm_m2": 16.4, "lowest_plasma_frequency_eV": 3.88, "highest_plasma_frequency_eV": 4.44, "resistivity_times_mean_free_path_along_best_axis_1e-16_ohm_m2": 13.7, "resistivity_times_mean_free_path_along_worst_axis_1e-16_ohm_m2": 19.1}, "ground_state": {"method": "r²SCAN", "program": "dft", "energy_above_hull_meV_per_atom": 33, "magnetic_order": "none"}, "notes_on_the_results": {"notes": ["The plasma frequency is 4.44 eV along a, 4.18 along b and 3.88 along c, with a root mean square of 4.17. On their own k-mesh, these sums have 0.58 states per eV and atom at the Fermi level.", "The resistivity times λ is 13.7 × 10⁻¹⁶ Ω m² along a, 17.2 along b and 19.1 along c, with a harmonic mean of 16.4."]}, "run_times": {"this_property": ["r²SCAN single point with band energies, 5 runs (12 atoms, 216 k-points): from 7 s (bands at 80 k-points) to 19 s (bands at 478 k-points) on 16 vCPUs (AMD EPYC), summing to 73 s.", "BoltzTraP2, band interpolation and Boltzmann transport, 3 runs (12 atoms, 8 bands): from 7 s (80 irreducible k-points) to 11 s (478 irreducible k-points) on 4 vCPUs (AMD EPYC), summing to 26 s.", "Together these used 21 vCPU-minutes."]}}